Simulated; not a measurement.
{"formula": "NiRu2Al3", "space_group": "P4/mmm", "property": "optical response and colour of a metal", "method": {"name": "r²SCAN", "program": "dft", "known_error": "In our tests on 21 metals, its reflectance near 633 nm missed the measured one by 4 percentage points in the median, but by 19 to 28 in copper, TiN and AuAl₂, and in an earlier test by 38 in VN."}, "notes": ["The spectrum is that of independent particles, without local fields or spin–orbit coupling. The free electrons' damping isn't calculated, but taken as 0.1 eV. The transitions between bands are smeared by 0.1 eV, and their lifetimes, which would smooth peaks and dips, are left out.", "A reflectance is a flat surface's at normal incidence, and the colour is that of its mirror reflection in daylight. They and ε are means over polarisations. The film is free-standing and has that mean ε, and the sunlight is AM1.5G. The sphere is far smaller than the wavelength, and a value for a range is a mean over photon energy.", "The lowest plasmon is taken as the first energy at which ε₁ rises through zero with an ε₂ under 2, or under 5 if that zero is sharp. The strongest peak of energy loss can lie far higher. Over 8 eV ε₁ often grazes zero, so the plasmon can be many eV wide, and another zero could have counted. Its energy hasn't been tested against measurement."], "structure": {"cell": {"a": 2.976, "c": 8.683}, "sites": [["Ni", "1a", 0, 0, 0], ["Ru", "2g", 0, 0, 0.3258], ["Al", "1d", 0.5, 0.5, 0.5], ["Al", "2h", 0.5, 0.5, 0.1643]], "relaxed_in": "r²SCAN", "starting_structure": "a calculated one from the Open Quantum Materials Database"}, "values": {"unscreened_plasma_energy_of_free_electrons_eV": 5.49, "least_unscreened_plasma_energy_over_polarisations_eV": 4.41, "polarisation_of_plasmon_and_onset": "across c", "lowest_plasmon_eV": 22.01, "interband_onset_eV": null, "reflectance_percent": {"450 nm": 42, "550 nm": 42, "633 nm": 46, "650 nm": 47}, "permittivity_at_633_nm": {"ε1": -1.3, "ε2": 10}, "interband_ε2": {"0.5 eV": 57, "0.75 eV": 50, "1 eV": 19, "1.25 eV": 12, "1.5 eV": 10, "2 eV": 9.7, "3 eV": 8.6, "5 eV": 7.2}, "plasmonic_quality_−ε1/ε2_at_633_nm": 0.13, "colour_CIELAB": {"L*": 71, "a*": 3, "b*": 2, "C*": 4}, "sunlight_absorbed_by_an_opaque_piece_percent": 41, "daylight_through_a_10_nm_film_percent": 40, "width_of_hyperbolic_range_eV": 0.0, "absorption_of_a_small_sphere_in_water_um2_per_um3": {"400 to 700 nm": 22, "700 to 1350 nm": 7.8}, "mean_interband_ε2_from_800_to_2500_nm": 28}, "ground_state": {"method": "r²SCAN", "program": "dft", "energy_above_hull_meV_per_atom": 51, "magnetic_order": "none"}, "notes_on_the_results": {"notes": ["The free electrons' plasma energy is 5.49 eV (6.0 across c and 4.4 along c). The plasmon is given for light polarised across c, where the crystal conducts best. That polarisation's ε₁ first rises through zero at 2.29 eV, but with an ε₂ of 9.7 that is too damped to count as a plasmon. The lowest zero that is sharp, or has little loss, is the plasmon at 22.01 eV.", "Up to 8 eV, the mean ε₂ of the transitions between bands has a local peak of 9.1 at 7.0 eV. For light polarised across c, the ε₂ of the transitions between bands is already over 1 at 0.3 eV, the lowest energy that is looked at, so no onset is given. A clear window, in which it stays under 1 just above the plasmon, is looked for only where the plasmon lies under 5 eV.", "At 633 nm, by axis, ε is −2.6 + 9.7i across c and 1.2 + 11i along c. Depending on the polarisation, it reflects 48% across c and 41% along c, a contrast of 7 points.", "The absorption of a small sphere of it in water has no strong, clear peak between 0.5 and 5 eV, but rises to 51 μm² per μm³ by 5 eV. The sphere's plasmon needs ε₁ near −3.5 and a small ε₂.", "From 1.83 eV to 2.29 eV, ε₁ is negative for one polarisation and positive for another, and that is the widest of several such stretches. But to count as hyperbolic it has to be larger in size than ε₂ in both, and no such range is 0.05 eV wide. Within that stretch it comes nearest at 2.06 eV, where ε is −1.5 + 9.8i across c and 1.6 + 11i along c.", "The remaining notes are on the crystal's structure and ground state.", "The crystal lies 51 meV per atom above another structure of this formula, one from Alexandria in space group Cmmm."]}, "run_times": {"this_property": ["r²SCAN single point with independent-particle optics (6 atoms, 768 k-points, 192-point k-mesh for the optics, 71 bands, k·p interpolation between the k-points): 47 s on 4 vCPUs (Intel Xeon)."]}}